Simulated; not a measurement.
{"material": "In(101) on CoSi₂(111) (fluorite structure)", "family": "metal films on silicides and a germanide", "design": {"metal": "In(101)", "substrate": "CoSi2(111)"}, "interface": "In(101) on CoSi₂(111) (fluorite structure)", "metal_structure": "body-centred tetragonal", "model": "A clean film on a clean face, at 0 K. It is strained to a common cell with at least six of its atoms to a layer, and never to a smaller one or a multiple of that, even where the two lattices match, so it usually meets the face at many different sites. The work of adhesion is the work to part them, or twice the metal's surface energy if that is less. The contact angle follows from it by the Young–Dupré equation.", "method": "r²SCAN+rVV10 with PAW at 450 eV, in the DFT code. The learned potential PET-MAD searched for the face's reconstruction and the film's placing, and DFT relaxed the lowest that it found, with the ceramic's lower half held and the film's outer layers rigid. There is no dipole correction. Each material's crystal and surface energy, and an insulator's band edges, were calculated once beforehand, and aren't among this design's timed runs.", "check_against_measurements": {"summary": "No measurement of wetting was found for these crystals, so the values are unchecked. On insulating oxides and halides, the same method's changes were 0.73 J/m² off, against 0.84 for predicting none.", "properties": {}}, "caution": "Some of these results are doubtful; see the notes after them.", "work_of_adhesion_J_per_m2": 1.03, "work_to_part_J_per_m2": 1.83, "work_to_part_before_sides_relax_J_per_m2": 2.27, "work_to_part_by_PET_MAD_J_per_m2": 1.23, "given_back_as_sides_relax_J_per_m2": {"film": 0.42, "ceramic": 0.02}, "contact_angle_degrees": 0, "metal_surface_energy_J_per_m2": 0.52, "ceramic_surface_energy_mean_of_both_faces_J_per_m2": 1.98, "first_layer_above_highest_ceramic_atom_angstrom": 2.34, "first_layer_to_nearest_ceramic_atom": {"In–Si": {"least_angstrom": 2.76, "mean_angstrom": 3.01, "film_atoms": 9, "film_atoms_near_the_least": 7, "near_means_within_angstrom": 0.35}, "In–Co": {"least_angstrom": 2.62, "mean_angstrom": 3.09, "film_atoms": 9, "film_atoms_near_the_least": 7, "near_means_within_angstrom": 0.35}}, "in_the_top_angstrom_of_a_cell_of_the_bare_face": "1 Si and 1 Co", "area_angstrom2": 85.4, "film_principal_strains": [0.0253, -0.0258], "angle_as_laid_between_film_shortest_in_plane_bond_and_face_shortest_repeat_degrees": 19.1, "k_mesh": [3, 3, 1], "crystals": ["CoSi₂ is indexed in Fm-3m, with a = 5.308 Å, as DFT relaxed it. It started from the Crystallography Open Database's entry 1008148, which PET-MAD relaxed first."], "structure_relaxed_by_PET_MAD": {"cell_angstrom": [[-1.877, 9.751, 0.0], [-7.506, -6.501, 0.0], [0.0, 0.0, 29.418]], "elements": ["Si", "Si", "Si", "Si", "Si", "Si", "Si", "Co", "Co", "Co", "Co", "Co", "Co", "Co", "Si", "Si", "Si", "Si", "Si", "Si", "Si", "Si", "Si", "Si", "Si", "Si", "Si", "Si", "Co", "Co", "Co", "Co", "Co", "Co", "Co", "Si", "Si", "Si", "Si", "Si", "Si", "Si", "Si", "Si", "Si", "Si", "Si", "Si", "Si", "Co", "Co", "Co", "Co", "Co", "Co", "Co", "Si", "Si", "Si", "Si", "Si", "Si", "Si", "In", "In", "In", "In", "In", "In", "In", "In", "In", "In", "In", "In", "In", "In", "In", "In", "In", "In", "In", "In", "In", "In", "In", "In", "In", "In", "In", "In", "In", "In", "In", "In", "In", "In", "In", "In"], "positions_angstrom": [[-3.748, 2.173, 5.5], [-1.872, 5.423, 5.5], [-7.501, 2.173, 5.5], [-1.872, -1.078, 5.5], [-7.501, -4.328, 5.5], [-5.625, -1.078, 5.5], [-5.625, 5.423, 5.5], [-5.623, 1.09, 6.154], [-3.746, 4.341, 6.154], [-1.869, 7.591, 6.154], [-3.746, -2.16, 6.154], [-1.869, 1.09, 6.154], [-7.499, -2.16, 6.154], [-7.499, 4.341, 6.154], [-7.498, 0.007, 6.939], [-5.622, 3.257, 6.939], [-3.745, 6.508, 6.939], [-5.622, -3.243, 6.939], [-3.745, 0.007, 6.939], [-1.869, 3.257, 6.939], [-7.498, -6.494, 6.939], [-5.63, 1.084, 8.44], [-3.753, 4.334, 8.44], [-1.876, 7.584, 8.44], [-3.753, -2.167, 8.44], [-1.876, 1.084, 8.44], [-7.506, -2.167, 8.44], [-7.506, 4.334, 8.44], [-7.506, 0.0, 9.237], [-5.63, 3.25, 9.237], [-3.753, 6.501, 9.237], [-5.63, -3.25, 9.237], [-3.753, 0.0, 9.237], [-1.877, 3.25, 9.237], [0.0, 0.0, 9.237], [-3.753, 2.169, 9.997], [-1.876, 5.42, 9.991], [-7.505, 2.169, 10.014], [-1.874, -1.081, 10.017], [-7.505, -4.333, 10.01], [-5.628, -1.084, 10.011], [-5.631, 5.419, 10.013], [-7.503, 0.002, 11.518], [-5.642, 3.254, 11.526], [-3.762, 6.504, 11.523], [-5.633, -3.254, 11.53], [-3.754, -0.008, 11.525], [-1.874, 3.246, 11.508], [-1.874, 9.745, 11.533], [-3.758, 2.165, 12.31], [-1.879, 5.416, 12.292], [-7.503, 2.169, 12.35], [-1.882, -1.092, 12.369], [-7.506, -4.34, 12.33], [-5.624, -1.089, 12.347], [-5.643, 5.422, 12.349], [-5.618, 1.089, 12.948], [-3.743, 4.335, 12.923], [-1.873, 7.567, 12.953], [-3.759, -2.17, 12.945], [-1.882, 1.085, 12.942], [-7.511, -2.166, 12.94], [-7.521, 4.34, 12.956], [-7.876, 4.396, 16.376], [-5.704, 7.622, 16.641], [-11.026, 2.294, 15.005], [-7.562, 1.796, 15.013], [-5.414, 5.24, 14.97], [-9.393, -1.108, 14.945], [-7.76, 8.844, 14.997], [-5.614, 11.971, 14.935], [-9.941, 5.723, 14.998], [-8.044, 7.361, 18.532], [-5.604, 9.866, 18.609], [-10.387, 5.157, 18.397], [-6.757, 3.755, 18.874], [-4.362, 6.007, 18.742], [-9.912, 2.021, 17.975], [-8.697, 10.51, 17.895], [-5.896, 12.748, 17.702], [-10.976, 8.337, 17.858], [-9.357, 6.743, 21.219], [-6.855, 8.91, 21.219], [-11.859, 4.576, 21.219], [-8.731, 3.492, 21.219], [-6.229, 5.659, 21.219], [-11.233, 1.325, 21.219], [-9.982, 9.993, 21.219], [-7.48, 12.16, 21.219], [-12.484, 7.826, 21.219], [-7.924, 5.333, 23.918], [-5.421, 7.5, 23.918], [-10.426, 3.166, 23.918], [-7.298, 2.083, 23.918], [-4.796, 4.25, 23.918], [-9.8, -0.084, 23.918], [-8.549, 8.583, 23.918], [-6.047, 10.75, 23.918], [-11.051, 6.416, 23.918]]}, "structure_relaxed_by_DFT": {"cell_angstrom": [[-1.877, 9.751, 0.0], [-7.506, -6.501, 0.0], [0.0, 0.0, 29.418]], "elements": ["Si", "Si", "Si", "Si", "Si", "Si", "Si", "Co", "Co", "Co", "Co", "Co", "Co", "Co", "Si", "Si", "Si", "Si", "Si", "Si", "Si", "Si", "Si", "Si", "Si", "Si", "Si", "Si", "Co", "Co", "Co", "Co", "Co", "Co", "Co", "Si", "Si", "Si", "Si", "Si", "Si", "Si", "Si", "Si", "Si", "Si", "Si", "Si", "Si", "Co", "Co", "Co", "Co", "Co", "Co", "Co", "Si", "Si", "Si", "Si", "Si", "Si", "Si", "In", "In", "In", "In", "In", "In", "In", "In", "In", "In", "In", "In", "In", "In", "In", "In", "In", "In", "In", "In", "In", "In", "In", "In", "In", "In", "In", "In", "In", "In", "In", "In", "In", "In", "In", "In"], "positions_angstrom": [[-3.748, 2.173, 5.5], [-1.872, 5.423, 5.5], [-7.501, 2.173, 5.5], [-1.872, -1.078, 5.5], [-7.501, -4.328, 5.5], [-5.625, -1.078, 5.5], [-5.625, 5.423, 5.5], [-5.623, 1.09, 6.154], [-3.746, 4.341, 6.154], [-1.869, 7.591, 6.154], [-3.746, -2.16, 6.154], [-1.869, 1.09, 6.154], [-7.499, -2.16, 6.154], [-7.499, 4.341, 6.154], [-7.498, 0.007, 6.939], [-5.622, 3.257, 6.939], [-3.745, 6.508, 6.939], [-5.622, -3.243, 6.939], [-3.745, 0.007, 6.939], [-1.869, 3.257, 6.939], [-7.498, -6.494, 6.939], [-5.63, 1.084, 8.44], [-3.753, 4.334, 8.44], [-1.876, 7.584, 8.44], [-3.753, -2.167, 8.44], [-1.876, 1.084, 8.44], [-7.506, -2.167, 8.44], [-7.506, 4.334, 8.44], [-7.506, 0.0, 9.237], [-5.63, 3.25, 9.237], [-3.753, 6.501, 9.237], [-5.63, -3.25, 9.237], [-3.753, 0.0, 9.237], [-1.877, 3.25, 9.237], [0.0, 0.0, 9.237], [-3.755, 2.168, 10.011], [-1.876, 5.419, 10.004], [-7.506, 2.169, 10.033], [-1.875, -1.082, 10.035], [-7.503, -4.335, 10.032], [-5.63, -1.085, 10.033], [-5.633, 5.419, 10.026], [-7.501, 0.007, 11.503], [-5.646, 3.26, 11.507], [-3.767, 6.508, 11.505], [-5.637, -3.247, 11.521], [-3.757, -0.006, 11.512], [-1.872, 3.247, 11.491], [-1.876, 9.752, 11.517], [-3.757, 2.17, 12.319], [-1.876, 5.42, 12.304], [-7.508, 2.175, 12.371], [-1.886, -1.088, 12.378], [-7.512, -4.337, 12.362], [-5.627, -1.077, 12.372], [-5.646, 5.426, 12.347], [-5.622, 1.098, 12.956], [-3.744, 4.337, 12.908], [-1.881, 7.567, 12.948], [-3.76, -2.17, 12.978], [-1.887, 1.081, 12.944], [-7.513, -2.16, 12.949], [-7.514, 4.346, 12.99], [-7.844, 4.508, 16.348], [-5.652, 7.65, 16.633], [-10.969, 2.291, 15.011], [-7.576, 1.867, 15.007], [-5.328, 5.266, 14.973], [-9.43, -1.097, 14.971], [-7.778, 8.846, 15.022], [-5.648, 11.962, 14.942], [-10.004, 5.762, 15.02], [-8.086, 7.406, 18.442], [-5.642, 9.889, 18.609], [-10.411, 5.167, 18.338], [-6.764, 3.732, 18.844], [-4.398, 5.956, 18.709], [-9.959, 1.99, 17.998], [-8.724, 10.531, 17.784], [-5.897, 12.737, 17.7], [-11.001, 8.367, 17.872], [-9.336, 6.728, 21.213], [-6.834, 8.895, 21.213], [-11.838, 4.561, 21.213], [-8.71, 3.478, 21.213], [-6.208, 5.644, 21.213], [-11.212, 1.311, 21.213], [-9.961, 9.978, 21.213], [-7.459, 12.145, 21.213], [-12.464, 7.811, 21.213], [-7.902, 5.318, 23.912], [-5.4, 7.485, 23.912], [-10.405, 3.152, 23.912], [-7.277, 2.068, 23.912], [-4.775, 4.235, 23.912], [-9.779, -0.099, 23.912], [-8.528, 8.569, 23.912], [-6.026, 10.736, 23.912], [-11.03, 6.402, 23.912]]}, "work_of_adhesion_is_capped": "The calculated work to part is larger than the metal's own work of cohesion, so the work of adhesion is the latter. The work to part is the interface's, and a margin of under about 0.1 J/m² doesn't settle which would break first.", "notes_on_the_results": {"warnings": ["The first layer's atoms have moved sideways against one another by 0.9 Å in rms, so that layer has turned or rearranged under the rest of the film, and the results are for that structure. In PET-MAD this placing takes 1.23 J/m² to part, against a median of 1.25 for all 16."]}, "run_times": ["search of a film's placings with PET-MAD (99 atoms): 118 s on 16 vCPUs (AMD EPYC).", "r²SCAN+rVV10 relaxation of a slab, 5 runs (36 to 99 atoms): 37 to 401 s each on 16 vCPUs (AMD EPYC, Intel Xeon)."]}